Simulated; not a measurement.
{"material": "amorphous Hf₀.₇Sc₀.₃O₁.₈₅ on GaN", "family": "amorphous insulators on GaN and silicon carbide", "design": {"channel": "GaN", "host": "Hf", "guest": "Sc", "share": 0.3, "nitrogen": 0}, "what": "one periodic stack of amorphous Hf₀.₇Sc₀.₃O₁.₈₅ and GaN(0001), with two interfaces", "formula": "Ga120Hf28Sc12H18N120O83", "method": "Quenched from the melt with the learned potential PET-MAD, and partly relaxed in r²SCAN with the channel's inner planes held. The barriers use this stack's line-up, HSE06 edges for the channel, and dielectric-dependent PBE0 edges for the vibrating glass. The channel is two mirrored halves, whose backs are capped with hydrogen and face each other across a gap.", "check_against_measurements": {"summary": "Barriers for holes were compared with 18 photoemission values from three groups, mostly of simple oxides on GaN. A change of insulator within one group's values was 0.63 eV off, against 1.03 eV for predicting no change, but among the metal oxides alone it was hardly better than predicting no change. Barriers for electrons failed the same check (1.6 eV off, no better than no change), and oxynitrides, the interface's own dipole and the other properties are unchecked.", "properties": {"barrier for holes": {"bar": "missed, with an error in a change of 0.63 eV, where 0.5 was allowed and predicting no change gives 1.03", "least_change_taken_as_resolved": "0.65 eV"}}, "failed": {"barrier for electrons": "an error in a change of 1.63 eV, against a bar of 0.50 and 1.60 for predicting no change"}}, "known_limit": "Against 12 measured cases on GaN and SiC, ten of this method's conduction edges were within about 0.8 eV, as often high as low. MgO's was about 3 eV too low, and that of an oxide of Al and Ti 1.5 eV too high. So a change in the barrier for electrons between insulators was no better than predicting none.", "caveats": ["By our own rule, a cell is partly crystallised if its cations' strongest Bragg peak is over half a perfect crystal's. Glassy ones have 0.15 to 0.4 of it, and some lie between.", "The hybrid's gaps of these glasses can miss those of real films by about 2 eV either way. Silica's is 9.9 eV against a measured 8.9 (Afanas'ev and Stesmans, 2000), and MgO's barriers on GaN are 2.3 eV for holes and 0.1 for electrons, against a measured 1.2 and 2.8 (Supardan and colleagues, 2019)."], "against_photoemission": "This very pair wasn't compared. In the check's HfO₂ on GaN, the barrier for holes is 0.31 eV above the median of 2 series of measurements (whose values span 1.3 eV). This design may miss by another amount.", "quench_ps": 13.8, "partly_crystallised": false, "strongest_bragg_peak_of_the_cations": 0.252, "barriers_ev": {"electrons": 1.557, "holes": 1.495}, "r2scan_gap_at_one_k_point_ev": 2.32, "largest_force_left_ev_angstrom": 0.031, "structure_from_learned_potential": {"lattice_angstrom": [[9.567, 5.524, 0.0], [-9.567, 5.524, 0.0], [0.0, 0.0, 46.619]], "sites_fractional": [["Ga", 0.9991, 0.5011, 0.6027], ["Ga", 0.1638, 0.8345, 0.6018], ["Ga", 0.0002, 0.003, 0.6031], ["Ga", 0.1649, 0.3352, 0.601], ["Ga", 0.3296, 0.669, 0.6015], ["Ga", 0.3306, 0.1679, 0.6031], ["Ga", 0.4971, 0.5021, 0.6], ["Ga", 0.6663, 0.8368, 0.6017], ["Ga", 0.4952, 0.9995, 0.6026], ["Ga", 0.6639, 0.3319, 0.6014], ["Ga", 0.8309, 0.6682, 0.6003], ["Ga", 0.8337, 0.1687, 0.6018], ["N", 0.163, 0.6675, 0.5881], ["N", 0.3304, 0.0014, 0.5884], ["N", 0.1658, 0.1682, 0.5882], ["N", 0.3309, 0.5023, 0.5876], ["N", 0.4989, 0.8361, 0.5882], ["N", 0.4977, 0.3338, 0.5883], ["N", 0.6644, 0.6691, 0.5872], ["N", 0.8326, 0.0026, 0.5883], ["N", 0.6642, 0.1656, 0.5885], ["N", 0.8318, 0.4995, 0.5885], ["N", 0.9984, 0.8348, 0.588], ["N", 0.9983, 0.3357, 0.5879], ["Ga", 0.1661, 0.6667, 0.5463], ["Ga", 0.3331, 0.0004, 0.5465], ["Ga", 0.1666, 0.1665, 0.5465], ["Ga", 0.3328, 0.5003, 0.5459], ["Ga", 0.5001, 0.834, 0.5464], ["Ga", 0.4994, 0.3327, 0.5463], ["Ga", 0.6665, 0.6673, 0.5457], ["Ga", 0.8336, 0.0004, 0.5465], ["Ga", 0.6663, 0.1661, 0.5464], ["Ga", 0.8335, 0.4997, 0.5463], ["Ga", 0.0003, 0.8341, 0.5463], ["Ga", 0.9997, 0.3338, 0.5462], ["N", 0.0, 0.5, 0.5324], ["N", 0.1667, 0.8333, 0.5324], ["N", 0.0, 0.0, 0.5324], ["N", 0.1667, 0.3333, 0.5324], ["N", 0.3333, 0.6667, 0.5324], ["N", 0.3333, 0.1667, 0.5324], ["N", 0.5, 0.5, 0.5324], ["N", 0.6667, 0.8333, 0.5324], ["N", 0.5, 0.0, 0.5324], ["N", 0.6667, 0.3333, 0.5324], ["N", 0.8333, 0.6667, 0.5324], ["N", 0.8333, 0.1667, 0.5324], ["Ga", 0.0, 0.5, 0.4904], ["Ga", 0.1667, 0.8333, 0.4904], ["Ga", 0.0, 0.0, 0.4904], ["Ga", 0.1667, 0.3333, 0.4904], ["Ga", 0.3333, 0.6667, 0.4904], ["Ga", 0.3333, 0.1667, 0.4904], ["Ga", 0.5, 0.5, 0.4904], ["Ga", 0.6667, 0.8333, 0.4904], ["Ga", 0.5, 0.0, 0.4904], ["Ga", 0.6667, 0.3333, 0.4904], ["Ga", 0.8333, 0.6667, 0.4904], ["Ga", 0.8333, 0.1667, 0.4904], ["N", 0.1667, 0.6667, 0.4767], ["N", 0.3333, 1.0, 0.4767], ["N", 0.1667, 0.1667, 0.4767], ["N", 0.3333, 0.5, 0.4767], ["N", 0.5, 0.8333, 0.4767], ["N", 0.5, 0.3333, 0.4767], ["N", 0.6667, 0.6667, 0.4767], ["N", 0.8333, 1.0, 0.4767], ["N", 0.6667, 0.1667, 0.4767], ["N", 0.8333, 0.5, 0.4767], ["N", 0.0, 0.8333, 0.4767], ["N", 1.0, 0.3333, 0.4767], ["Ga", 0.1667, 0.6667, 0.4347], ["Ga", 0.3333, 1.0, 0.4347], ["Ga", 0.1667, 0.1667, 0.4347], ["Ga", 0.3333, 0.5, 0.4347], ["Ga", 0.5, 0.8333, 0.4347], ["Ga", 0.5, 0.3333, 0.4347], ["Ga", 0.6667, 0.6667, 0.4347], ["Ga", 0.8333, 1.0, 0.4347], ["Ga", 0.6667, 0.1667, 0.4347], ["Ga", 0.8333, 0.5, 0.4347], ["Ga", 0.0, 0.8333, 0.4347], ["Ga", 1.0, 0.3333, 0.4347], ["N", 0.0, 0.5, 0.421], ["N", 0.1667, 0.8333, 0.421], ["N", 0.0, 0.0, 0.421], ["N", 0.1667, 0.3333, 0.421], ["N", 0.3333, 0.6667, 0.421], ["N", 0.3333, 0.1667, 0.421], ["N", 0.5, 0.5, 0.421], ["N", 0.6667, 0.8333, 0.421], ["N", 0.5, 0.0, 0.421], ["N", 0.6667, 0.3333, 0.421], ["N", 0.8333, 0.6667, 0.421], ["N", 0.8333, 0.1667, 0.421], ["Ga", 0.0, 0.5, 0.379], ["Ga", 0.1667, 0.8333, 0.379], ["Ga", 0.0, 0.0, 0.379], ["Ga", 0.1667, 0.3333, 0.379], ["Ga", 0.3333, 0.6667, 0.379], ["Ga", 0.3333, 0.1667, 0.379], ["Ga", 0.5, 0.5, 0.379], ["Ga", 0.6667, 0.8333, 0.379], ["Ga", 0.5, 0.0, 0.379], ["Ga", 0.6667, 0.3333, 0.379], ["Ga", 0.8333, 0.6667, 0.379], ["Ga", 0.8333, 0.1667, 0.379], ["N", 0.1667, 0.6667, 0.3653], ["N", 0.3333, 1.0, 0.3653], ["N", 0.1667, 0.1667, 0.3653], ["N", 0.3333, 0.5, 0.3653], ["N", 0.5, 0.8333, 0.3653], ["N", 0.5, 0.3333, 0.3653], ["N", 0.6667, 0.6667, 0.3653], ["N", 0.8333, 1.0, 0.3653], ["N", 0.6667, 0.1667, 0.3653], ["N", 0.8333, 0.5, 0.3653], ["N", 0.0, 0.8333, 0.3653], ["N", 1.0, 0.3333, 0.3653], ["H", 0.3333, 1.0, 0.3434], ["H", 0.1667, 0.1667, 0.3434], ["H", 0.3333, 0.5, 0.3434], ["H", 0.5, 0.8333, 0.3434], ["H", 0.6667, 0.6667, 0.3434], ["H", 0.6667, 0.1667, 0.3434], ["H", 0.8333, 0.5, 0.3434], ["H", 0.0, 0.8333, 0.3434], ["H", 1.0, 0.3333, 0.3434], ["Ga", 0.9912, 0.489, 0.9998], ["Ga", 0.175, 0.8313, 0.998], ["Ga", 0.0009, 0.004, 0.9985], ["Ga", 0.1713, 0.3322, 0.0022], ["Ga", 0.3378, 0.6661, 0.9982], ["Ga", 0.3278, 0.1611, 0.0004], ["Ga", 0.5089, 0.5022, 0.0036], ["Ga", 0.6743, 0.8342, 1.0], ["Ga", 0.5063, 0.0055, 0.9962], ["Ga", 0.6616, 0.3279, 0.0004], ["Ga", 0.8452, 0.6694, 0.001], ["Ga", 0.8263, 0.1561, 0.0016], ["N", 0.1655, 0.6577, 0.0124], ["N", 0.3372, 0.9974, 0.0129], ["N", 0.1655, 0.1645, 0.0149], ["N", 0.3385, 0.503, 0.0141], ["N", 0.5036, 0.8355, 0.0111], ["N", 0.4955, 0.3283, 0.0141], ["N", 0.6766, 0.6688, 0.0149], ["N", 0.8367, 0.9961, 0.0155], ["N", 0.6639, 0.165, 0.0147], ["N", 0.83, 0.496, 0.0141], ["N", 0.0107, 0.8396, 0.0122], ["N", 0.9986, 0.3268, 0.0128], ["Ga", 0.1667, 0.6656, 0.0548], ["Ga", 0.3343, 0.9992, 0.0548], ["Ga", 0.1662, 0.1655, 0.0561], ["Ga", 0.334, 0.5013, 0.056], ["Ga", 0.5007, 0.8346, 0.0544], ["Ga", 0.4993, 0.3318, 0.0559], ["Ga", 0.6689, 0.668, 0.0563], ["Ga", 0.8343, 0.9992, 0.0562], ["Ga", 0.6652, 0.1656, 0.0558], ["Ga", 0.8325, 0.4993, 0.0559], ["Ga", 0.0024, 0.8354, 0.0549], ["Ga", 0.9994, 0.3323, 0.0555], ["N", 0.0, 0.5, 0.0694], ["N", 0.1667, 0.8333, 0.0694], ["N", 0.0, 0.0, 0.0694], ["N", 0.1667, 0.3333, 0.0694], ["N", 0.3333, 0.6667, 0.0694], ["N", 0.3333, 0.1667, 0.0694], ["N", 0.5, 0.5, 0.0694], ["N", 0.6667, 0.8333, 0.0694], ["N", 0.5, 0.0, 0.0694], ["N", 0.6667, 0.3333, 0.0694], ["N", 0.8333, 0.6667, 0.0694], ["N", 0.8333, 0.1667, 0.0694], ["Ga", 0.0, 0.5, 0.1114], ["Ga", 0.1667, 0.8333, 0.1114], ["Ga", 0.0, 0.0, 0.1114], ["Ga", 0.1667, 0.3333, 0.1114], ["Ga", 0.3333, 0.6667, 0.1114], ["Ga", 0.3333, 0.1667, 0.1114], ["Ga", 0.5, 0.5, 0.1114], ["Ga", 0.6667, 0.8333, 0.1114], ["Ga", 0.5, 0.0, 0.1114], ["Ga", 0.6667, 0.3333, 0.1114], ["Ga", 0.8333, 0.6667, 0.1114], ["Ga", 0.8333, 0.1667, 0.1114], ["N", 0.1667, 0.6667, 0.1252], ["N", 0.3333, 1.0, 0.1252], ["N", 0.1667, 0.1667, 0.1252], ["N", 0.3333, 0.5, 0.1252], ["N", 0.5, 0.8333, 0.1252], ["N", 0.5, 0.3333, 0.1252], ["N", 0.6667, 0.6667, 0.1252], ["N", 0.8333, 1.0, 0.1252], ["N", 0.6667, 0.1667, 0.1252], ["N", 0.8333, 0.5, 0.1252], ["N", 0.0, 0.8333, 0.1252], ["N", 1.0, 0.3333, 0.1252], ["Ga", 0.1667, 0.6667, 0.1671], ["Ga", 0.3333, 1.0, 0.1671], ["Ga", 0.1667, 0.1667, 0.1671], ["Ga", 0.3333, 0.5, 0.1671], ["Ga", 0.5, 0.8333, 0.1671], ["Ga", 0.5, 0.3333, 0.1671], ["Ga", 0.6667, 0.6667, 0.1671], ["Ga", 0.8333, 1.0, 0.1671], ["Ga", 0.6667, 0.1667, 0.1671], ["Ga", 0.8333, 0.5, 0.1671], ["Ga", 0.0, 0.8333, 0.1671], ["Ga", 1.0, 0.3333, 0.1671], ["N", 0.0, 0.5, 0.1809], ["N", 0.1667, 0.8333, 0.1809], ["N", 0.0, 0.0, 0.1809], ["N", 0.1667, 0.3333, 0.1809], ["N", 0.3333, 0.6667, 0.1809], ["N", 0.3333, 0.1667, 0.1809], ["N", 0.5, 0.5, 0.1809], ["N", 0.6667, 0.8333, 0.1809], ["N", 0.5, 0.0, 0.1809], ["N", 0.6667, 0.3333, 0.1809], ["N", 0.8333, 0.6667, 0.1809], ["N", 0.8333, 0.1667, 0.1809], ["Ga", 0.0, 0.5, 0.2228], ["Ga", 0.1667, 0.8333, 0.2228], ["Ga", 0.0, 0.0, 0.2228], ["Ga", 0.1667, 0.3333, 0.2228], ["Ga", 0.3333, 0.6667, 0.2228], ["Ga", 0.3333, 0.1667, 0.2228], ["Ga", 0.5, 0.5, 0.2228], ["Ga", 0.6667, 0.8333, 0.2228], ["Ga", 0.5, 0.0, 0.2228], ["Ga", 0.6667, 0.3333, 0.2228], ["Ga", 0.8333, 0.6667, 0.2228], ["Ga", 0.8333, 0.1667, 0.2228], ["N", 0.1667, 0.6667, 0.2366], ["N", 0.3333, 1.0, 0.2366], ["N", 0.1667, 0.1667, 0.2366], ["N", 0.3333, 0.5, 0.2366], ["N", 0.5, 0.8333, 0.2366], ["N", 0.5, 0.3333, 0.2366], ["N", 0.6667, 0.6667, 0.2366], ["N", 0.8333, 1.0, 0.2366], ["N", 0.6667, 0.1667, 0.2366], ["N", 0.8333, 0.5, 0.2366], ["N", 0.0, 0.8333, 0.2366], ["N", 1.0, 0.3333, 0.2366], ["H", 0.3333, 1.0, 0.2585], ["H", 0.1667, 0.1667, 0.2585], ["H", 0.3333, 0.5, 0.2585], ["H", 0.5, 0.8333, 0.2585], ["H", 0.6667, 0.6667, 0.2585], ["H", 0.6667, 0.1667, 0.2585], ["H", 0.8333, 0.5, 0.2585], ["H", 0.0, 0.8333, 0.2585], ["H", 1.0, 0.3333, 0.2585], ["O", 0.0864, 0.4335, 0.7925], ["O", 0.655, 0.6533, 0.6874], ["Hf", 0.4064, 0.8355, 0.9277], ["Hf", 0.4952, 0.5431, 0.7186], ["O", 0.9923, 0.0452, 0.9593], ["O", 0.8733, 0.9392, 0.705], ["O", 0.8093, 0.8232, 0.9101], ["O", 0.0077, 0.7319, 0.9029], ["Sc", 0.2805, 0.2998, 0.6687], ["Hf", 0.9822, 0.2949, 0.8905], ["O", 0.5798, 0.3109, 0.8515], ["O", 0.3912, 0.3128, 0.9222], ["O", 0.397, 0.6467, 0.8048], ["O", 0.6746, 0.898, 0.8423], ["O", 0.9964, 0.9988, 0.8043], ["Sc", 0.0103, 0.9081, 0.8906], ["O", 0.9443, 0.4618, 0.9604], ["O", 0.3028, 0.1105, 0.8247], ["Sc", 0.7445, 0.5128, 0.8313], ["O", 0.2223, 0.6777, 0.9095], ["Hf", 0.0418, 0.6423, 0.9368], ["O", 0.5976, 0.8868, 0.9147], ["Hf", 0.4627, 0.7996, 0.8333], ["O", 0.4606, 0.6854, 0.8658], ["O", 0.7126, 0.8195, 0.9618], ["O", 0.8148, 0.6589, 0.64], ["Sc", 0.8448, 0.8498, 0.6639], ["O", 0.3438, 0.497, 0.6865], ["O", 0.4971, 0.006, 0.8331], ["O", 0.4896, 0.0165, 0.6424], ["O", 0.0479, 0.9096, 0.74], ["O", 0.8281, 0.6649, 0.8008], ["O", 0.2469, 0.7201, 0.751], ["Hf", 0.0518, 0.6798, 0.6702], ["O", 0.497, 0.3805, 0.6931], ["Sc", 0.1991, 0.8669, 0.7497], ["O", 0.1557, 0.3352, 0.6404], ["Hf", 0.8561, 0.4268, 0.7187], ["Hf", 0.4869, 0.6779, 0.6623], ["O", 0.2786, 0.3122, 0.7983], ["Hf", 0.4049, 0.1206, 0.9294], ["O", 0.3403, 0.6794, 0.6405], ["Hf", 0.2719, 0.6519, 0.7147], ["O", 0.4977, 0.5063, 0.6404], ["O", 0.3219, 0.1652, 0.643], ["O", 0.893, 0.8812, 0.8541], ["Hf", 0.8802, 0.0406, 0.8316], ["O", 0.5797, 0.2453, 0.9059], ["Hf", 0.2747, 0.479, 0.7822], ["O", 0.3264, 0.5293, 0.7417], ["O", 0.727, 0.503, 0.9176], ["O", 0.8809, 0.5907, 0.7441], ["Hf", 0.0995, 0.66, 0.8726], ["O", 0.0891, 0.2445, 0.6913], ["O", 0.473, 0.7452, 0.7022], ["Hf", 0.7929, 0.0006, 0.9343], ["Hf", 0.5536, 0.4103, 0.8904], ["Hf", 0.4554, 0.2229, 0.7235], ["O", 0.9633, 0.4711, 0.9048], ["Hf", 0.9656, 0.3847, 0.826], ["O", 0.2147, 0.3403, 0.9632], ["Hf", 0.7182, 0.6627, 0.9391], ["O", 0.4603, 0.9971, 0.9557], ["O", 0.1461, 0.8834, 0.7909], ["O", 0.825, 0.2618, 0.6938], ["O", 0.3799, 0.9676, 0.9], ["O", 0.8822, 0.6768, 0.9608], ["Hf", 0.7641, 0.341, 0.9299], ["Hf", 0.1942, 0.1028, 0.784], ["Hf", 0.6679, 0.197, 0.8353], ["O", 0.5008, 0.1205, 0.6939], ["O", 0.9646, 0.78, 0.6866], ["Hf", 0.9933, 0.819, 0.8192], ["O", 0.9613, 0.5789, 0.8394], ["Sc", 0.301, 0.497, 0.8737], ["O", 0.8176, 0.1971, 0.9174], ["O", 0.8208, 0.5107, 0.6866], ["O", 0.0654, 0.5147, 0.6992], ["Sc", 0.8648, 0.7631, 0.7237], ["O", 0.48, 0.3964, 0.7476], ["O", 0.2011, 0.0533, 0.9081], ["O", 0.2842, 0.7767, 0.8503], ["O", 0.7782, 0.3663, 0.81], ["O", 0.6685, 0.3312, 0.7399], ["O", 0.6554, 0.3289, 0.642], ["O", 0.1184, 0.1777, 0.7541], ["O", 0.8216, 0.2804, 0.8628], ["Sc", 0.4174, 0.3157, 0.8274], ["O", 0.6306, 0.2888, 0.9619], ["Sc", 0.6575, 0.1686, 0.6639], ["O", 0.1918, 0.7908, 0.9596], ["Hf", 0.001, 0.3323, 0.6664], ["O", 0.9817, 0.1065, 0.9063], ["O", 0.6721, 0.6543, 0.7453], ["Hf", 0.6592, 0.4962, 0.6623], ["O", 0.0112, 0.5054, 0.6432], ["O", 0.8118, 0.1598, 0.8132], ["O", 0.1184, 0.4803, 0.8594], ["O", 0.5402, 0.5265, 0.9641], ["O", 0.9864, 0.9934, 0.6416], ["Hf", 0.0678, 0.0853, 0.7167], ["Hf", 0.156, 0.1758, 0.9334], ["O", 0.2239, 0.7974, 0.696], ["Sc", 0.6696, 0.757, 0.8753], ["O", 0.5807, 0.444, 0.803], ["Hf", 0.6854, 0.5028, 0.7657], ["O", 0.2578, 0.13, 0.6993], ["O", 0.3315, 0.0845, 0.7552], ["O", 0.5308, 0.5845, 0.9096], ["O", 0.1669, 0.8331, 0.6419], ["O", 0.2804, 0.1226, 0.9619], ["O", 0.7504, 0.0819, 0.9671], ["O", 0.6784, 0.5861, 0.8639], ["O", 0.3833, 0.3834, 0.8639], ["O", 0.3682, 0.6603, 0.9571], ["Hf", 0.3749, 0.4911, 0.9404], ["O", 0.1116, 0.8564, 0.8567], ["Sc", 0.3237, 0.9801, 0.8554], ["Sc", 0.3245, 0.0076, 0.666], ["O", 0.1926, 0.3809, 0.9089], ["O", 0.8368, 0.1925, 0.6417], ["O", 0.6635, 0.8251, 0.6418], ["O", 0.0106, 0.2178, 0.851]]}, "structure_after_r2scan": {"lattice_angstrom": [[9.567, 5.524, 0.0], [-9.567, 5.524, 0.0], [0.0, 0.0, 46.619]], "sites_fractional": [["Ga", 0.0012, 0.5015, 0.6027], ["Ga", 0.1654, 0.8348, 0.6016], ["Ga", 0.001, 0.0026, 0.6031], ["Ga", 0.1668, 0.3352, 0.6011], ["Ga", 0.3318, 0.6691, 0.6014], ["Ga", 0.3318, 0.1674, 0.6033], ["Ga", 0.4989, 0.5018, 0.6002], ["Ga", 0.6681, 0.8366, 0.6017], ["Ga", 0.4976, 0.0002, 0.6027], ["Ga", 0.6656, 0.3324, 0.6015], ["Ga", 0.8328, 0.6683, 0.6006], ["Ga", 0.8355, 0.1694, 0.6019], ["N", 0.1651, 0.6678, 0.5881], ["N", 0.3325, 0.0018, 0.5885], ["N", 0.1672, 0.1681, 0.5883], ["N", 0.3329, 0.5023, 0.5876], ["N", 0.5009, 0.8365, 0.5883], ["N", 0.4992, 0.3335, 0.5884], ["N", 0.6662, 0.6689, 0.5874], ["N", 0.8339, 0.003, 0.5884], ["N", 0.6663, 0.1665, 0.5886], ["N", 0.8335, 0.4997, 0.5886], ["N", 0.9995, 0.8348, 0.588], ["N", 0.0003, 0.3362, 0.588], ["Ga", 0.1663, 0.6667, 0.5463], ["Ga", 0.3334, 0.0005, 0.5466], ["Ga", 0.1668, 0.1665, 0.5466], ["Ga", 0.3331, 0.5003, 0.546], ["Ga", 0.5004, 0.8342, 0.5465], ["Ga", 0.4995, 0.3328, 0.5464], ["Ga", 0.6667, 0.6673, 0.5459], ["Ga", 0.8337, 0.0005, 0.5465], ["Ga", 0.6665, 0.1663, 0.5465], ["Ga", 0.8337, 0.4999, 0.5464], ["Ga", 0.0002, 0.834, 0.5463], ["Ga", 0.0, 0.3339, 0.5463], ["N", 0.0, 0.5, 0.5324], ["N", 0.1667, 0.8333, 0.5324], ["N", 0.0, 0.0, 0.5324], ["N", 0.1667, 0.3333, 0.5324], ["N", 0.3333, 0.6667, 0.5324], ["N", 0.3333, 0.1667, 0.5324], ["N", 0.5, 0.5, 0.5324], ["N", 0.6667, 0.8333, 0.5324], ["N", 0.5, 0.0, 0.5324], ["N", 0.6667, 0.3333, 0.5324], ["N", 0.8333, 0.6667, 0.5324], ["N", 0.8333, 0.1667, 0.5324], ["Ga", 0.0, 0.5, 0.4904], ["Ga", 0.1667, 0.8333, 0.4904], ["Ga", 0.0, 0.0, 0.4904], ["Ga", 0.1667, 0.3333, 0.4904], ["Ga", 0.3333, 0.6667, 0.4904], ["Ga", 0.3333, 0.1667, 0.4904], ["Ga", 0.5, 0.5, 0.4904], ["Ga", 0.6667, 0.8333, 0.4904], ["Ga", 0.5, 0.0, 0.4904], ["Ga", 0.6667, 0.3333, 0.4904], ["Ga", 0.8333, 0.6667, 0.4904], ["Ga", 0.8333, 0.1667, 0.4904], ["N", 0.1667, 0.6667, 0.4767], ["N", 0.3333, 1.0, 0.4767], ["N", 0.1667, 0.1667, 0.4767], ["N", 0.3333, 0.5, 0.4767], ["N", 0.5, 0.8333, 0.4767], ["N", 0.5, 0.3333, 0.4767], ["N", 0.6667, 0.6667, 0.4767], ["N", 0.8333, 1.0, 0.4767], ["N", 0.6667, 0.1667, 0.4767], ["N", 0.8333, 0.5, 0.4767], ["N", 0.0, 0.8333, 0.4767], ["N", 1.0, 0.3333, 0.4767], ["Ga", 0.1667, 0.6667, 0.4347], ["Ga", 0.3333, 1.0, 0.4347], ["Ga", 0.1667, 0.1667, 0.4347], ["Ga", 0.3333, 0.5, 0.4347], ["Ga", 0.5, 0.8333, 0.4347], ["Ga", 0.5, 0.3333, 0.4347], ["Ga", 0.6667, 0.6667, 0.4347], ["Ga", 0.8333, 1.0, 0.4347], ["Ga", 0.6667, 0.1667, 0.4347], ["Ga", 0.8333, 0.5, 0.4347], ["Ga", 0.0, 0.8333, 0.4347], ["Ga", 1.0, 0.3333, 0.4347], ["N", 0.0, 0.5, 0.421], ["N", 0.1667, 0.8333, 0.421], ["N", 0.0, 0.0, 0.421], ["N", 0.1667, 0.3333, 0.421], ["N", 0.3333, 0.6667, 0.421], ["N", 0.3333, 0.1667, 0.421], ["N", 0.5, 0.5, 0.421], ["N", 0.6667, 0.8333, 0.421], ["N", 0.5, 0.0, 0.421], ["N", 0.6667, 0.3333, 0.421], ["N", 0.8333, 0.6667, 0.421], ["N", 0.8333, 0.1667, 0.421], ["Ga", 0.0, 0.5, 0.379], ["Ga", 0.1667, 0.8333, 0.379], ["Ga", 0.0, 0.0, 0.379], ["Ga", 0.1667, 0.3333, 0.379], ["Ga", 0.3333, 0.6667, 0.379], ["Ga", 0.3333, 0.1667, 0.379], ["Ga", 0.5, 0.5, 0.379], ["Ga", 0.6667, 0.8333, 0.379], ["Ga", 0.5, 0.0, 0.379], ["Ga", 0.6667, 0.3333, 0.379], ["Ga", 0.8333, 0.6667, 0.379], ["Ga", 0.8333, 0.1667, 0.379], ["N", 0.1667, 0.6667, 0.3653], ["N", 0.3333, 1.0, 0.3653], ["N", 0.1667, 0.1667, 0.3653], ["N", 0.3333, 0.5, 0.3653], ["N", 0.5, 0.8333, 0.3653], ["N", 0.5, 0.3333, 0.3653], ["N", 0.6667, 0.6667, 0.3653], ["N", 0.8333, 1.0, 0.3653], ["N", 0.6667, 0.1667, 0.3653], ["N", 0.8333, 0.5, 0.3653], ["N", 0.0, 0.8333, 0.3653], ["N", 1.0, 0.3333, 0.3653], ["H", 0.3333, 1.0, 0.3434], ["H", 0.1667, 0.1667, 0.3434], ["H", 0.3333, 0.5, 0.3434], ["H", 0.5, 0.8333, 0.3434], ["H", 0.6667, 0.6667, 0.3434], ["H", 0.6667, 0.1667, 0.3434], ["H", 0.8333, 0.5, 0.3434], ["H", 0.0, 0.8333, 0.3434], ["H", 1.0, 0.3333, 0.3434], ["Ga", 0.9902, 0.49, 0.9996], ["Ga", 0.1722, 0.8315, 0.9983], ["Ga", 0.9997, 0.0038, 0.9984], ["Ga", 0.1709, 0.3336, 0.002], ["Ga", 0.3366, 0.6671, 0.9981], ["Ga", 0.3266, 0.1617, 0.0008], ["Ga", 0.5073, 0.5026, 0.0031], ["Ga", 0.6728, 0.8341, 0.0002], ["Ga", 0.5014, 0.0039, 0.9971], ["Ga", 0.6593, 0.3265, 0.9995], ["Ga", 0.8432, 0.6692, 0.001], ["Ga", 0.828, 0.1597, 0.0016], ["N", 0.1644, 0.6585, 0.0123], ["N", 0.3347, 0.9976, 0.0133], ["N", 0.1643, 0.1653, 0.0148], ["N", 0.3382, 0.5042, 0.0141], ["N", 0.5025, 0.8358, 0.0114], ["N", 0.4953, 0.3293, 0.0139], ["N", 0.6754, 0.6692, 0.0148], ["N", 0.8353, 0.9977, 0.0151], ["N", 0.6627, 0.1644, 0.0144], ["N", 0.8277, 0.4951, 0.0139], ["N", 0.0085, 0.8393, 0.0125], ["N", 0.9994, 0.3294, 0.013], ["Ga", 0.1665, 0.6655, 0.0548], ["Ga", 0.3338, 0.9993, 0.0551], ["Ga", 0.1659, 0.1657, 0.0561], ["Ga", 0.3339, 0.5014, 0.0559], ["Ga", 0.5004, 0.8345, 0.0546], ["Ga", 0.4994, 0.3321, 0.0558], ["Ga", 0.6687, 0.6679, 0.0562], ["Ga", 0.8342, 0.9996, 0.056], ["Ga", 0.6651, 0.1658, 0.0557], ["Ga", 0.832, 0.499, 0.0557], ["Ga", 0.002, 0.8354, 0.055], ["Ga", 0.9997, 0.3329, 0.0555], ["N", 0.0, 0.5, 0.0694], ["N", 0.1667, 0.8333, 0.0694], ["N", 0.0, 0.0, 0.0694], ["N", 0.1667, 0.3333, 0.0694], ["N", 0.3333, 0.6667, 0.0694], ["N", 0.3333, 0.1667, 0.0694], ["N", 0.5, 0.5, 0.0694], ["N", 0.6667, 0.8333, 0.0694], ["N", 0.5, 0.0, 0.0694], ["N", 0.6667, 0.3333, 0.0694], ["N", 0.8333, 0.6667, 0.0694], ["N", 0.8333, 0.1667, 0.0694], ["Ga", 0.0, 0.5, 0.1114], ["Ga", 0.1667, 0.8333, 0.1114], ["Ga", 0.0, 0.0, 0.1114], ["Ga", 0.1667, 0.3333, 0.1114], ["Ga", 0.3333, 0.6667, 0.1114], ["Ga", 0.3333, 0.1667, 0.1114], ["Ga", 0.5, 0.5, 0.1114], ["Ga", 0.6667, 0.8333, 0.1114], ["Ga", 0.5, 0.0, 0.1114], ["Ga", 0.6667, 0.3333, 0.1114], ["Ga", 0.8333, 0.6667, 0.1114], ["Ga", 0.8333, 0.1667, 0.1114], ["N", 0.1667, 0.6667, 0.1252], ["N", 0.3333, 1.0, 0.1252], ["N", 0.1667, 0.1667, 0.1252], ["N", 0.3333, 0.5, 0.1252], ["N", 0.5, 0.8333, 0.1252], ["N", 0.5, 0.3333, 0.1252], ["N", 0.6667, 0.6667, 0.1252], ["N", 0.8333, 1.0, 0.1252], ["N", 0.6667, 0.1667, 0.1252], ["N", 0.8333, 0.5, 0.1252], ["N", 0.0, 0.8333, 0.1252], ["N", 1.0, 0.3333, 0.1252], ["Ga", 0.1667, 0.6667, 0.1671], ["Ga", 0.3333, 1.0, 0.1671], ["Ga", 0.1667, 0.1667, 0.1671], ["Ga", 0.3333, 0.5, 0.1671], ["Ga", 0.5, 0.8333, 0.1671], ["Ga", 0.5, 0.3333, 0.1671], ["Ga", 0.6667, 0.6667, 0.1671], ["Ga", 0.8333, 1.0, 0.1671], ["Ga", 0.6667, 0.1667, 0.1671], ["Ga", 0.8333, 0.5, 0.1671], ["Ga", 0.0, 0.8333, 0.1671], ["Ga", 1.0, 0.3333, 0.1671], ["N", 0.0, 0.5, 0.1809], ["N", 0.1667, 0.8333, 0.1809], ["N", 0.0, 0.0, 0.1809], ["N", 0.1667, 0.3333, 0.1809], ["N", 0.3333, 0.6667, 0.1809], ["N", 0.3333, 0.1667, 0.1809], ["N", 0.5, 0.5, 0.1809], ["N", 0.6667, 0.8333, 0.1809], ["N", 0.5, 0.0, 0.1809], ["N", 0.6667, 0.3333, 0.1809], ["N", 0.8333, 0.6667, 0.1809], ["N", 0.8333, 0.1667, 0.1809], ["Ga", 0.0, 0.5, 0.2228], ["Ga", 0.1667, 0.8333, 0.2228], ["Ga", 0.0, 0.0, 0.2228], ["Ga", 0.1667, 0.3333, 0.2228], ["Ga", 0.3333, 0.6667, 0.2228], ["Ga", 0.3333, 0.1667, 0.2228], ["Ga", 0.5, 0.5, 0.2228], ["Ga", 0.6667, 0.8333, 0.2228], ["Ga", 0.5, 0.0, 0.2228], ["Ga", 0.6667, 0.3333, 0.2228], ["Ga", 0.8333, 0.6667, 0.2228], ["Ga", 0.8333, 0.1667, 0.2228], ["N", 0.1667, 0.6667, 0.2366], ["N", 0.3333, 1.0, 0.2366], ["N", 0.1667, 0.1667, 0.2366], ["N", 0.3333, 0.5, 0.2366], ["N", 0.5, 0.8333, 0.2366], ["N", 0.5, 0.3333, 0.2366], ["N", 0.6667, 0.6667, 0.2366], ["N", 0.8333, 1.0, 0.2366], ["N", 0.6667, 0.1667, 0.2366], ["N", 0.8333, 0.5, 0.2366], ["N", 0.0, 0.8333, 0.2366], ["N", 1.0, 0.3333, 0.2366], ["H", 0.3333, 1.0, 0.2585], ["H", 0.1667, 0.1667, 0.2585], ["H", 0.3333, 0.5, 0.2585], ["H", 0.5, 0.8333, 0.2585], ["H", 0.6667, 0.6667, 0.2585], ["H", 0.6667, 0.1667, 0.2585], ["H", 0.8333, 0.5, 0.2585], ["H", 0.0, 0.8333, 0.2585], ["H", 1.0, 0.3333, 0.2585], ["O", 0.0844, 0.441, 0.7915], ["O", 0.6587, 0.6541, 0.6874], ["Hf", 0.4072, 0.8404, 0.9274], ["Hf", 0.4991, 0.5438, 0.7191], ["O", 0.9951, 0.0425, 0.9593], ["O", 0.8781, 0.9389, 0.7055], ["O", 0.8099, 0.8309, 0.9102], ["O", 0.0046, 0.7374, 0.9032], ["Sc", 0.2847, 0.2992, 0.6688], ["Hf", 0.9823, 0.3019, 0.8897], ["O", 0.5808, 0.323, 0.8515], ["O", 0.3914, 0.3192, 0.9223], ["O", 0.3898, 0.6477, 0.8068], ["O", 0.6737, 0.903, 0.841], ["O", 0.9982, 0.0069, 0.8042], ["Sc", 0.011, 0.916, 0.8909], ["O", 0.9401, 0.4648, 0.9604], ["O", 0.3045, 0.1193, 0.8256], ["Sc", 0.7412, 0.5244, 0.8316], ["O", 0.2203, 0.6844, 0.9093], ["Hf", 0.0371, 0.6465, 0.9371], ["O", 0.5993, 0.8935, 0.9145], ["Hf", 0.4618, 0.8082, 0.8336], ["O", 0.4604, 0.6997, 0.8669], ["O", 0.7103, 0.829, 0.9617], ["O", 0.8203, 0.6579, 0.6403], ["Sc", 0.8477, 0.8489, 0.6644], ["O", 0.348, 0.4966, 0.6868], ["O", 0.4991, 0.0159, 0.8345], ["O", 0.495, 0.0186, 0.6424], ["O", 0.0535, 0.9106, 0.7407], ["O", 0.8286, 0.6745, 0.8009], ["O", 0.2536, 0.7272, 0.7507], ["Hf", 0.0562, 0.6807, 0.6699], ["O", 0.5014, 0.3803, 0.6933], ["Sc", 0.2027, 0.8716, 0.7531], ["O", 0.1603, 0.3368, 0.6405], ["Hf", 0.8617, 0.428, 0.7196], ["Hf", 0.491, 0.6769, 0.6623], ["O", 0.2758, 0.3189, 0.7987], ["Hf", 0.4124, 0.1295, 0.9305], ["O", 0.3451, 0.6781, 0.6404], ["Hf", 0.2778, 0.6572, 0.7144], ["O", 0.5016, 0.5054, 0.6405], ["O", 0.3253, 0.1645, 0.6431], ["O", 0.8931, 0.8907, 0.8541], ["Hf", 0.8784, 0.0477, 0.8306], ["O", 0.5797, 0.2518, 0.905], ["Hf", 0.2738, 0.4855, 0.7824], ["O", 0.3336, 0.5365, 0.7424], ["O", 0.7251, 0.508, 0.9183], ["O", 0.8852, 0.5903, 0.7452], ["Hf", 0.0983, 0.669, 0.8729], ["O", 0.0929, 0.2428, 0.6912], ["O", 0.4779, 0.7455, 0.7021], ["Hf", 0.7967, 0.0104, 0.9337], ["Hf", 0.5532, 0.4184, 0.8907], ["Hf", 0.4594, 0.2232, 0.7238], ["O", 0.9607, 0.4761, 0.9049], ["Hf", 0.9633, 0.4017, 0.8248], ["O", 0.2137, 0.3448, 0.9631], ["Hf", 0.7151, 0.6697, 0.9392], ["O", 0.4619, 0.9968, 0.9565], ["O", 0.1486, 0.8901, 0.7932], ["O", 0.8303, 0.2652, 0.694], ["O", 0.3826, 0.9752, 0.901], ["O", 0.8776, 0.6802, 0.9609], ["Hf", 0.7632, 0.3432, 0.9292], ["Hf", 0.1958, 0.1103, 0.7846], ["Hf", 0.6684, 0.2089, 0.8345], ["O", 0.5058, 0.1211, 0.6941], ["O", 0.9698, 0.7799, 0.6872], ["Hf", 0.9915, 0.8257, 0.8203], ["O", 0.9613, 0.5927, 0.8387], ["Sc", 0.2998, 0.509, 0.8729], ["O", 0.8082, 0.1976, 0.9134], ["O", 0.8223, 0.5105, 0.6878], ["O", 0.0708, 0.5167, 0.6995], ["Sc", 0.8696, 0.7628, 0.7243], ["O", 0.4824, 0.3956, 0.7478], ["O", 0.2026, 0.0594, 0.9081], ["O", 0.2833, 0.7857, 0.8508], ["O", 0.7741, 0.379, 0.8084], ["O", 0.672, 0.3306, 0.7402], ["O", 0.6599, 0.3305, 0.6421], ["O", 0.1219, 0.1811, 0.7538], ["O", 0.8258, 0.2987, 0.8609], ["Sc", 0.4162, 0.3253, 0.8278], ["O", 0.6219, 0.2854, 0.9609], ["Sc", 0.6631, 0.1708, 0.6643], ["O", 0.1857, 0.7946, 0.9599], ["Hf", 0.0059, 0.3338, 0.6666], ["O", 0.9844, 0.1169, 0.9076], ["O", 0.6766, 0.6525, 0.7452], ["Hf", 0.6636, 0.4965, 0.6629], ["O", 0.0136, 0.5057, 0.6431], ["O", 0.8128, 0.1726, 0.813], ["O", 0.1146, 0.4871, 0.8586], ["O", 0.5372, 0.5322, 0.9638], ["O", 0.9869, 0.9916, 0.6415], ["Hf", 0.073, 0.0853, 0.7168], ["Hf", 0.1575, 0.1786, 0.934], ["O", 0.2345, 0.7987, 0.6936], ["Sc", 0.6695, 0.7681, 0.8756], ["O", 0.5784, 0.4556, 0.8032], ["Hf", 0.6877, 0.5012, 0.7664], ["O", 0.2631, 0.1304, 0.6997], ["O", 0.3349, 0.0887, 0.7564], ["O", 0.5317, 0.5933, 0.9098], ["O", 0.1683, 0.834, 0.6414], ["O", 0.2838, 0.128, 0.9623], ["O", 0.7793, 0.1171, 0.9647], ["O", 0.6784, 0.597, 0.8645], ["O", 0.3855, 0.3975, 0.8641], ["O", 0.3658, 0.6649, 0.9571], ["Hf", 0.3712, 0.4962, 0.9396], ["O", 0.112, 0.8654, 0.8577], ["Sc", 0.3244, 0.9895, 0.8564], ["Sc", 0.3303, 0.0062, 0.6662], ["O", 0.1956, 0.3935, 0.9081], ["O", 0.8414, 0.1954, 0.6417], ["O", 0.6672, 0.8234, 0.6417], ["O", 0.0053, 0.2157, 0.8521]]}, "definitions": "The barrier for holes is the channel's valence edge less the insulator's, and that for electrons is the insulator's conduction edge less the channel's. By our own rule, the glass's valence edge passes over one filled level for every 20 anions, which in oxides usually puts it 0.2 to 0.7 eV under the highest, and with nitrogen can put it further. Its conduction edge passes over up to as many empty levels that are spread over fewer than ten atoms.", "run_times": ["r²SCAN and HSE06 on the channel's crystal (4 atoms): 11 s on 16 vCPUs (Intel Xeon).", "melt, quench and vibrations of the glass with PET-MAD, 6 runs (97 atoms): 1,925 to 2,149 s each on 4 vCPUs (AMD EPYC).", "r²SCAN relaxation of the glass in the DFT code, 6 runs (97 atoms): 108 to 354 s each on 16 vCPUs (AMD EPYC, Intel Xeon).", "levels of the glass in the DFT code, once with HSE06 and twice with dielectric-dependent PBE0, 6 runs (97 atoms): 325 to 1,279 s each on 16 vCPUs (AMD EPYC, Intel Xeon).", "melt and quench of the insulator on the channel with PET-MAD, 10 runs (291 atoms): 1,119 to 1,877 s each on 16 vCPUs (AMD EPYC).", "r²SCAN relaxation of the stack in the DFT code, 10 runs (381 atoms): 433 to 1,023 s each on 16 vCPUs (AMD EPYC, Intel Xeon)."]}